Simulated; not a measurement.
{"formula": "La4Mg3Co", "space_group": "P4/mmm", "property": "Bader charges", "method": {"name": "r²SCAN, with Bader's analysis of the density", "program": "our DFT code", "known_error": "In our tests on over 100 crystals, our DFT code's and VASP's mean charges of an element differed by 0.01 e in the median, and by about 0.3 e at most, in perchlorates, where our DFT code's match a calculation with all the electrons."}, "notes": ["Sites are numbered by element in the order of the structure's list, and are given only where an element's atoms differ by 0.05 e or more.", "A Bader charge is not an oxidation state: in a salt it's usually smaller, and in an alloy it also counts how the atoms share the space.", "Our own script averages the atoms' charges, and gives any maximum of the density on a bond between two like atoms of a non-metal or metalloid to those atoms.", "The remaining notes are on the crystal's structure and ground state.", "r²SCAN puts the magnetic metals Cr, Fe and Co too low in energy beside many of their compounds, so one that has been made can seem unstable, most of all where that element is among its competing phases.", "r²SCAN can give a metal moments that are too large, or that the real one lacks, and can choose the wrong order."], "caution": "Some of these results are doubtful; see the notes after them.", "structure": {"cell": {"a": 3.754, "c": 16.697}, "sites": [["La", "2g", 0, 0, 0.1314], ["La", "2g", 0, 0, 0.4001], ["Mg", "1c", 0.5, 0.5, 0], ["Mg", "2h", 0.5, 0.5, 0.2621], ["Co", "1d", 0.5, 0.5, 0.5]], "relaxed_in": "r²SCAN", "starting_structure": "a guess, made by putting other elements into a known structure and scaling its cell"}, "values": {"mean_charges_e": null}, "ground_state": {"method": "r²SCAN", "program": "our DFT code", "energy_above_hull_meV_per_atom": 41, "magnetic_order": "ferromagnetic", "kind_of_order_is_decided_in_this_method": false}, "notes_on_the_results": {"notes": ["A run for this analysis departs from the ground state's: a moment differs by 0.15 μB. So one of the two isn't converged, or they are in different states. For that reason its figures, which follow, don't count as the crystal's values.", "Bader charges, in e, as each element's mean: La +0.75, Mg −0.52 and Co −1.43.", "Where an element's atoms differ, their charges by site are: La1 +0.57 and La2 +0.93.", "The atoms' regions have mean volumes, in Å³, of: La 30.2, Mg 29.2 and Co 26.9.", "The remaining notes are on the crystal's structure and ground state.", "The magnetic order is undecided, since the lowest states are too close to rank with confidence."]}, "run_times": {"this_property": ["Our DFT code, r²SCAN single point with Bader charges (8 atoms, 392 k-points, spin-polarised): 1.7 min on 4 vCPUs (AMD EPYC)."]}}